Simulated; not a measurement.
{"formula": "Ba2CoF6", "space_group": "P-1", "property": "relaxed structure and formation energy", "method": {"name": "r²SCAN+U (U = 2.3 eV on Co)", "program": "dft", "known_error": "On oxides and halides with a U in our tests, it missed measured formation enthalpies by 0.03 eV per atom and volumes by 1% on average. Its competing phases and elements may have used any of our builds. Put on one zero, their energies agreed within 0.13 meV per atom in nine of ten, but about one magnetic run in fifty ended in another state."}, "notes": ["A learned potential took the relaxation's first steps, and DFT finished it. No distortion of lower symmetry was looked for, except any that an order of spins or orbitals brings, so the crystal may be unstable against one.", "The hull is built from a list of measured and predicted phases of these elements, in the same method. Most of those were relaxed by a learned potential and then loosely by DFT, which in a few left the potential's cell as it was.", "The energies of the metals with a U, and of O₂, F₂ and Cl₂, each have a shift that is fitted to measured formation enthalpies.", "In our tests on fluorides of Cr and Co, the method favoured the metal's higher valence by about 0.2 eV per metal atom, which bears on the energy above the hull.", "A label such as Ba1 counts that element's sites, in the structure's order.", "The crystal's structure is within 0.1 Å of space group Cmce.", "The formation energy is relative to bcc Ba, Co's fitted energy and F₂'s fitted energy.", "In our tests on five chlorides and bromides, the gap in r²SCAN with a U was up to 1.5 eV too narrow. We have tested no fluoride, whose gap may be several eV too narrow.", "r²SCAN+U can choose the wrong magnetic order, or give one to a crystal that really has none.", "With a U, an order of the d orbitals can distort a crystal far more than it really does."], "caution": "Some of these results are doubtful; see the notes after them.", "values": {"formation_energy_eV_per_atom": -3.593, "energy_above_hull_meV_per_atom": 2, "band_gap_eV": 3.87, "gap_is_direct": true, "least_direct_gap_eV": 3.87, "density_g_per_cm3": 5.46, "volume_Å3_per_atom": 15.12, "magnetic_order": "ferrimagnetic", "kind_of_order_is_decided_in_this_method": true, "net_moment_μB_per_formula_unit": 0.0, "dimensions_of_bonding": 3, "is_polar": false, "nearest_neighbours_Å": {"Co–F": 1.96, "Ba–F": 2.59}, "neighbours": {"Ba1": "10 F (4 at 2.59 to 2.60 and 6 at 2.92 to 2.96 Å) [2 more F at 3.49 to 3.55 Å]", "Ba2": "10 F at 2.60 to 2.95 Å [2 more F at 3.48 Å]", "Co1 and Co2": "6 F at 1.96 to 2.09 Å [CoF₆ octahedron]", "F1 and F6": "1 Co at 1.96 Å and 4 Ba at 2.92 to 2.94 Å", "F2 and F5": "2 Co at 2.09 Å (155 to 157° apart) and 2 Ba at 2.92 to 2.96 Å", "F3 and F4": "4 Ba at 2.59 to 2.61 Å"}, "shortest_distances_of_other_pairs_Å": {"Ba–Co": 3.79}, "lowest_mixture_of_other_formulas": [{"formula": "Ba2Co3F10", "space_group": "C2/m", "share_of_atoms": 0.556, "formation_energy_eV_per_atom": -3.114, "structure_is_from": "Alexandria"}, {"formula": "BaF2", "space_group": "Fm-3m", "share_of_atoms": 0.444, "formation_energy_eV_per_atom": -4.197, "structure_is_from": "the Materials Project"}], "energy_above_that_mixture_meV_per_atom": 2}, "structure": {"cell": {"a": 5.771, "b": 5.772, "c": 8.658, "alpha": 109.36, "beta": 90.04, "gamma": 90.17}, "sites": [["Ba", "2i", 0.0014, 0.3468, 0.6961], ["Ba", "2i", 0.4995, 0.1516, 0.3018], ["Co", "1a", 0, 0, 0], ["Co", "1e", 0.5, 0.5, 0], ["F", "2i", 0.0017, 0.1195, 0.2403], ["F", "2i", 0.1982, 0.6982, 0], ["F", "2i", 0.2499, 0.5017, 0.4997], ["F", "2i", 0.2505, 0.0013, 0.5001], ["F", "2i", 0.3055, 0.1931, 0.9974], ["F", "2i", 0.4994, 0.3816, 0.7599]], "relaxed_in": "r²SCAN+U (U = 2.3 eV on Co)", "before_relaxation": {"source": "a guess, made by putting other elements into another crystal's structure, and relaxing or resizing it with learned potentials", "space_group": "Cmce", "cell": {"a": 16.317, "b": 5.755, "c": 5.751}, "sites": [["Ba", "8d", 0.3488, 0, 0], ["Co", "4a", 0, 0, 0], ["F", "8d", 0.119, 0, 0], ["F", "8e", 0.25, 0.248, 0.25], ["F", "8f", 0, 0.1955, 0.6955]]}}, "notes_on_the_results": {"notes": ["The crystal's relaxation began in space group Cmce with 18 atoms in the primitive cell, and didn't keep that symmetry.", "Through its 10 F, each Ba shares faces with 4 Ba, edges with 5 Ba and 4 Co, and corners with 4 Ba. Through its 6 F, each Co shares edges with 8 Ba, and corners with 4 Co (Co–F–Co 155 to 157°).", "Another structure of this formula, one from the Materials Project in space group I4/mmm, lies 5 meV per atom above the crystal, which counts as a tie, and has nearly the same volume.", "Its opposed Co moments are equal, as in an antiferromagnet, and it counts as ferrimagnetic only because no symmetry relates their sites.", "Occupations of the d shells' natural orbitals, out of 1 for each spin, with U = 2.3 eV on Co: Co1, majority 1.00 × 4, 0.99 and minority 1.00 × 2, 0.11, 0.08, 0.04; Co2, majority 1.00 × 4, 0.99 and minority 1.00 × 2, 0.11, 0.08, 0.04.", "The electrons with a U may settle in several states, and this is the lowest that a search found in this cell. The orbitals with a U have less symmetry than the starting structure, and the atoms were free to follow.", "The band gap is direct, at the zone-boundary point k = (0, 0, 0.5). Both edges of the gap belong to the spin of the positive moments. The conduction bands are as low at the zone-boundary point k = (0, 0.5, 0), to within 0.01 eV. Here k is in the reciprocal axes of the conventional cell."]}, "run_times": {"relaxation_and_ground_state": ["The learned potential PET-OMat, first guess at the structure, which DFT may not use (18 atoms): 16 s on 4 vCPUs (AMD EPYC).", "r²SCAN+U single point, 5 runs (18 atoms): from 14 s (36 k-points, light settings) to 41 s (36 k-points, spin-polarised) on 4 vCPUs (AMD EPYC), summing to 2.2 min.", "r²SCAN+U single point, 14 runs (spin-polarised): from 7 s (18 atoms, 40 k-points, light settings) to 27 s (36 atoms, 20 k-points, light settings) on 16 vCPUs, summing to 4.0 min.", "r²SCAN+U search for the lowest filling of the orbitals, 3 runs (18 atoms, spin-polarised, light settings): from 23 s (12 k-points) to 8.2 min (15 k-points) on 4 vCPUs (AMD EPYC), summing to 15 min.", "r²SCAN+U relaxation, 6 runs (spin-polarised): from 19 s (18 atoms, 36 k-points, 3 steps) to 98 s (36 atoms, 80 k-points, 4 steps) on 16 vCPUs (AMD EPYC), summing to 4.2 min.", "r²SCAN+U single point with band energies, 2 runs (18 atoms, 160 k-points, spin-polarised): 23 s (bands at 21 k-points) and 37 s (bands at 101 k-points) on 16 vCPUs (AMD EPYC).", "Together these used 3.6 vCPU-hours."]}}